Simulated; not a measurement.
{"formula": "TlYS2", "space_group": "R-3m", "property": "Seebeck coefficient against doping and temperature", "of": {"carriers": "electrons"}, "method": {"name": "Boltzmann equation at a constant relaxation time, on r²SCAN's bands with spin–orbit coupling and without rVV10", "program": "The DFT code and BoltzTraP2 26.3.1", "known_error": "In our only tests with gaps over 1 eV in r²SCAN, on three oxides and TiCoSb, whose gaps reach 2.2 eV, it fell short of all 14 measured coefficients, typically by a third."}, "notes": ["BoltzTraP2 interpolated the bands from 164 k-points that symmetry leaves distinct, and misses further points near the edges by about 1 meV.", "Each mass is that of one parabolic band with as many electrons and the same conductivity or Seebeck coefficient.", "The values without an axis are for grains of all orientations side by side.", "While one sign of carrier conducts, the coefficient depends on how the relaxation time changes with energy, and not on its length. The second set of values has scattering in proportion to the density of states, which in doped crystals missed measurements by more, nearly always falling short, and sometimes had the wrong sign.", "Doping only moves the Fermi level in the static crystal's bands, which is crude at 10²¹ per cm³. Phonon drag and polarons are left out, and whether the crystal can be so doped or so heated isn't calculated.", "The remaining notes are on the crystal's structure and ground state.", "The gap in r²SCAN+rVV10 is typically 20 to 30% too narrow, by our tests.", "With spin–orbit coupling a gap in r²SCAN+rVV10 is usually too narrow, so it needn't be nearer the real one than the gap without."], "caution": "Some of these results are doubtful; see the notes after them.", "structure": {"cell": {"a": 3.994, "c": 22.37}, "sites": [["Tl", "3a", 0, 0, 0], ["Y", "3b", 0, 0, 0.5], ["S", "6c", 0, 0, 0.2334]], "relaxed_in": "r²SCAN+rVV10", "starting_structure": "a calculated one from the Materials Project"}, "values": {"net_doping_per_cm3": [1e+18, 1e+19, 1e+20, 1e+21], "seebeck_coefficient_microvolt_per_K": {"300 K": [-612, -414, -221, -66], "600 K": [-696, -498, -302, -125], "900 K": [-751, -553, -356, -172]}, "seebeck_coefficient_with_scattering_by_density_of_states_microvolt_per_K": {"300 K": [-571, -374, -187, -40], "600 K": [-650, -452, -256, -74], "900 K": [-692, -495, -298, -109]}, "seebeck_coefficient_by_axis_microvolt_per_K": {"a": {"300 K": [-620, -422, -228, -72], "600 K": [-708, -510, -314, -138], "900 K": [-768, -570, -374, -191]}, "c": {"300 K": [-603, -406, -213, -57], "600 K": [-680, -482, -285, -103], "900 K": [-722, -524, -326, -136]}}, "conductivity_over_relaxation_time_1e18_per_ohm_m_s": {"300 K": [0.026, 0.26, 2.6, 28], "600 K": [0.027, 0.27, 2.7, 26], "900 K": [0.025, 0.25, 2.5, 24]}, "conductivity_over_relaxation_time_by_axis_1e18_per_ohm_m_s": {"a": {"300 K": [0.021, 0.21, 2.2, 25], "600 K": [0.023, 0.23, 2.3, 25], "900 K": [0.024, 0.24, 2.4, 24]}, "c": {"300 K": [0.036, 0.36, 3.6, 33], "600 K": [0.034, 0.34, 3.3, 29], "900 K": [0.029, 0.29, 2.8, 25]}}, "undoped_seebeck_coefficient_microvolt_per_K": {"900 K": 396}, "undoped_seebeck_coefficient_with_scattering_by_density_of_states_microvolt_per_K": {"900 K": 888}, "undoped_seebeck_coefficient_by_axis_microvolt_per_K": {"a": {"900 K": 223}, "c": {"900 K": 556}}, "undoped_conductivity_over_relaxation_time_1e18_per_ohm_m_s": {"900 K": 0.00034}, "undoped_conductivity_over_relaxation_time_by_axis_1e18_per_ohm_m_s": {"a": {"900 K": 0.00024}, "c": {"900 K": 0.00053}}, "undoped_carriers_of_each_sign_per_cm3": {"900 K": 3700000000000000.0}, "fermi_level_above_the_conduction_band_bottom_eV": {"300 K": [-0.12, -0.06, 0.01, 0.15], "600 K": [-0.29, -0.17, -0.04, 0.13], "900 K": [-0.48, -0.31, -0.12, 0.1]}, "conductivity_mass_in_electron_masses": {"300 K": [1.1, 1.1, 1.1, 1.0], "600 K": [1.1, 1.1, 1.1, 1.1], "900 K": [1.1, 1.1, 1.1, 1.2]}, "seebeck_mass_in_electron_masses": {"300 K": [2.5, 2.5, 2.5, 2.3], "600 K": [2.4, 2.4, 2.4, 2.4], "900 K": [2.4, 2.5, 2.5, 2.5]}, "highest_power_factor_over_relaxation_time_1e10_W_per_m_K2_s": {"300 K": 15, "600 K": 41, "900 K": 72}, "doping_at_that_power_factor_per_cm3": {"300 K": 3e+20, "600 K": 8e+20, "900 K": 1e+21}, "seebeck_coefficient_at_that_power_factor_microvolt_per_K": {"300 K": -137, "600 K": -137, "900 K": -172}, "gap_of_these_bands_eV": 1.64}, "ground_state": {"method": "r²SCAN+rVV10", "program": "dft", "energy_above_hull_meV_per_atom": 0, "magnetic_order": "none"}, "notes_on_the_results": {"notes": ["The bands have a gap of 1.64 eV, against a gap of 1.78 eV without spin–orbit coupling.", "Within 0.3 eV of their bottom, the conduction bands have minima at the zone-boundary point k = (0, 0.5, 1) (3 valleys). Here k is in the reciprocal axes of the conventional cell. Valleys with a barrier of under 15 meV between them count as one.", "The undoped values hang on the gap, and the coefficient above all on the assumption that electrons and holes have the same relaxation time. At 900 K they hold only for a perfect crystal, since a real one's defects can outnumber so few carriers. At 900 K the coefficient can be tens of μV/K off, since the sums count no state over 18 kT from the Fermi level. At 300 and 600 K the gap is too wide for the sums to give them.", "The highest power factor is sought among the dopings of 10¹⁷ to 10²¹ per cm³ that give the coefficient the carriers' own sign, and leave the Fermi level within 0.5 eV of the gap. At 900 K it is still rising at one of those limits.", "The remaining notes are on the crystal's structure and ground state.", "An estimate puts this formula's other structure higher. It rests on a stored DFT result in the DFT code's r²SCAN, shifted by a fit to the scale of the DFT code's r²SCAN+rVV10. Only the shift depends on a structure that a learned potential relaxed."]}, "run_times": {"this_property": ["r²SCAN single point, 2 runs (4 atoms): 3 s (100 k-points) and 6 s (400 k-points) on 4 vCPUs (AMD EPYC).", "r²SCAN single point with band energies, 3 runs (4 atoms, 100 k-points): from 5 s (bands at 19 k-points) to 7 s (bands at 80 k-points) on 4 vCPUs (AMD EPYC), summing to 18 s.", "r²SCAN+SOC single point with band energies, 2 runs (4 atoms, 100 k-points): 7 s (bands at 27 k-points) and 10 s (bands at 50 k-points) on 4 vCPUs (Intel Xeon).", "r²SCAN+SOC single point with band energies (4 atoms, 100 k-points, bands at 127 k-points): 8 s on 16 vCPUs (AMD EPYC).", "BoltzTraP2, band interpolation and Boltzmann transport (4 atoms, 5 bands, 164 irreducible k-points): 6 s on 4 vCPUs (AMD EPYC).", "BoltzTraP2, band interpolation and search for valleys (4 atoms, 5 bands, 164 irreducible k-points): 4 s on 4 vCPUs (AMD EPYC).", "Together these used 5.7 vCPU-minutes."]}}